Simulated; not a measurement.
{"formula": "Zr4PdAu", "space_group": "Cmmm", "property": "orbital make-up of the electronic states", "method": {"name": "r²SCAN, with Löwdin's projections of the states", "program": "our DFT code", "known_error": "In our tests on 61 crystals, our DFT code and VASP agreed within 0.05 eV on a centre and 1 point on a share nine times in ten, but another choice of orbitals often changes a share by 10 to 60% of itself, and typically moves a centre by 0.1 eV, or by 0.3 for an early metal's d and 0.7 for a metal's p."}, "notes": ["Our DFT code projects the states on free atoms' orbitals, made orthogonal by Löwdin's method, and our own script averages over energy, so counts and shares are approximate.", "A shell's centre is the mean energy of the middle 80% of its filled states, over all its element's atoms, and its marks are the means around their 10% and 90% points. Its count includes its share of the bonds, so a formally empty shell has one too.", "Energies are from the Fermi level, and states are counted down to −12 eV, or −17 for Zr 4d. A shell may have gaps between its marks, so its centre is a mean and needn't be a level. Weight in a distant band can pull a mark far out, and the centre too.", "Densities of states are of both spins, and are converged to about 5%, except beside narrow peaks and in dips. Those at the Fermi level are averaged over about 0.1 eV, so beside a steep edge they take in its tail.", "The rest of the states lies in shells that aren't named, such as most elements' outer s, or in no orbital, as between the atoms. Most metals' empty p shells aren't projected on, so their neighbours' counts and shares take in part of that weight.", "These states are calculated without spin–orbit coupling, which would split Au 5d."], "values": {"filled_shells": {"Zr 4d": {"electrons_per_atom": 3.0, "centre_eV": -1.54, "lower_mark_eV": -4.4, "upper_mark_eV": -0.3}, "Pd 4d": {"electrons_per_atom": 9.3, "centre_eV": -3.35, "lower_mark_eV": -4.2, "upper_mark_eV": -1.9}, "Au 5d": {"electrons_per_atom": 9.5, "centre_eV": -5.35, "lower_mark_eV": -5.6, "upper_mark_eV": -3.9}}, "states_at_the_fermi_level_per_eV_per_atom": 0.53, "mean_states_per_eV_per_atom_in_ranges_from_the_fermi_level": {"−1.5 to 0 eV": 1.04, "−0.3 to 0 eV": 0.86, "0 to 0.3 eV": 0.37, "0 to 1.5 eV": 0.9}, "shares_at_the_fermi_level_percent": {"Zr 4d": 71, "Pd 4d": 9, "Au 5d": 3, "the rest": 17}, "states_at_the_fermi_level_per_eV_per_atom_of_its_element": {"Zr 4d": 0.56, "Pd 4d": 0.3, "Au 5d": 0.093}}, "structure": {"cell": {"a": 4.608, "b": 11.658, "c": 4.605}, "sites": [["Zr", "4i", 0, 0.341, 0], ["Zr", "4j", 0, 0.1585, 0.5], ["Pd", "2a", 0, 0, 0], ["Au", "2c", 0.5, 0, 0.5]], "relaxed_in": "r²SCAN", "starting_structure": "a calculated one from the Open Quantum Materials Database"}, "ground_state": {"method": "r²SCAN", "program": "our DFT code", "energy_above_hull_meV_per_atom": 10, "magnetic_order": "none"}, "notes_on_the_results": {"notes": ["Within 1.5 eV of the Fermi level the density of states, per eV and atom and averaged over about 0.1 eV, is highest (1.74) at −0.90 eV. It stays above half of that from −1.18 to −0.53 eV. Within 1.5 eV of the Fermi level it is lowest (0.36) at +0.15 eV.", "The remaining notes are on the crystal's structure and ground state.", "Another structure of this formula, one from OQMD in space group P4/mmm, lies 5 meV per atom below the crystal."]}, "run_times": {"this_property": ["Our DFT code, r²SCAN single point with density of states (6 atoms, 8×8×8 k-mesh, 3,150-point k-mesh for the density of states): 20 s on 16 vCPUs (AMD EPYC)."]}}